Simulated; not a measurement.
{"formula": "CaCrRuP2", "space_group": "I-4m2", "property": "magnetic moments under pressure", "method": {"name": "r²SCAN, from cells of slightly less and more volume with the shape and atoms relaxed, at 0 K", "program": "dft", "known_error": "In our tests of r²SCAN on three strongly magnetic metals, the net moment's fall with pressure was within 12% of the measured one in two of them, but three times too small in YFe₂, and in 29 crystals whose d ln m/d ln V was 1 or more, another meta-GGA found no magnetic order in half, and typically differed by a factor of two in the rest."}, "notes": ["The remaining notes are on the crystal's structure and ground state.", "r²SCAN puts the magnetic metals Cr, Fe and Co too low in energy beside many of their compounds, so one that has been made can seem unstable, most of all where that element is among its competing phases.", "r²SCAN can give a metal moments that are too large, or that the real one lacks, and can choose the wrong order."], "values": {"log_moment_slope_with_log_volume": 0.59, "hydrostatic_bulk_modulus_GPa": 92.2}, "structure": {"cell": {"a": 3.989, "c": 10.044}, "sites": [["Ca", "2a", 0, 0, 0], ["Cr", "2c", 0, 0.5, 0.25], ["Ru", "2d", 0, 0.5, 0.75], ["P", "4e", 0, 0, 0.3736]], "relaxed_in": "r²SCAN", "starting_structure": "a calculated one from the Alexandria database"}, "ground_state": {"method": "r²SCAN", "program": "dft", "energy_above_hull_meV_per_atom": 9, "magnetic_order": "ferromagnetic"}, "notes_on_the_results": {"notes": ["With 2% less and more volume (steps of 0.02 in ln V), and the shape and atoms relaxed, in the same magnetic order, the pressure changes by +2.04 and −1.64 GPa, which is a bulk modulus of 92.2 GPa. Each 1% of volume changes a by 0.21% and c by 0.58%.", "The integral of the spin density's size, which is 0.69 μB per atom, changes by −1.26% when squeezed and by +1.11% when stretched, so d ln m/d ln V is 0.59. The net moment changes by −0.009 and +0.005 μB per formula unit."]}, "run_times": {"this_property": ["r²SCAN relaxation in a fixed cell, 7 runs (5 atoms, 1,125 k-points, spin-polarised): from 10 s to 15 s (both of those: 3 steps) on 16 vCPUs (AMD EPYC), summing to 92 s."]}}